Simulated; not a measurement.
{"formula": "PtGeS4", "space_group": "P2/m", "property": "orbital make-up of the electronic states", "method": {"name": "r²SCAN+rVV10, with Löwdin's projections of the states", "program": "our DFT code", "known_error": "In our tests on 61 crystals, our DFT code and VASP agreed within 0.05 eV on a centre and 1 point on a share nine times in ten, but another choice of orbitals often changes a share by 10 to 60% of itself, and typically moves a centre by 0.1 eV, or by 0.3 for an early metal's d and 0.7 for a metal's p."}, "notes": ["Our DFT code projects the states on free atoms' orbitals, made orthogonal by Löwdin's method, and our own script averages over energy, so counts and shares are approximate.", "A shell's centre is the mean energy of the middle 80% of its filled states, over all its element's atoms, and its marks are the means around their 10% and 90% points. Its count includes its share of the bonds, so a formally empty shell has one too.", "Energies are from the valence-band top, and states are counted down to −12 eV, or −17 for Ge 4s, Ge 4p and S 3p. A shell may have gaps between its marks, so its centre is a mean and needn't be a level. Weight in a distant band can pull a mark far out, and the centre too.", "The shares of the highest filled and the lowest empty state are means over any states that are degenerate with them. Those within 0.3 eV can differ, since a flatter band nearby can outweigh that state.", "The rest of the states lies in shells that aren't named, such as most elements' outer s, or in no orbital, as between the atoms. Most metals' empty p shells aren't projected on, so their neighbours' counts and shares take in part of that weight.", "These states are calculated without spin–orbit coupling, which would split Pt 5d.", "The remaining notes are on the crystal's structure and ground state.", "The gap in r²SCAN+rVV10 is typically 20 to 30% too narrow, by our tests."], "caution": "The crystal's structure or ground state is in some doubt; see the notes after the results.", "structure": {"cell": {"a": 5.992, "b": 3.482, "c": 5.601, "beta": 91.1}, "sites": [["Pt", "1a", 0, 0, 0], ["Ge", "1e", 0.5, 0.5, 0], ["S", "2m", 0.3325, 0, 0.2396], ["S", "2n", 0.1613, 0.5, 0.7718]], "relaxed_in": "r²SCAN+rVV10", "starting_structure": "a calculated one from the Open Quantum Materials Database"}, "values": {"filled_shells": {"Pt 5d": {"electrons_per_atom": 8.2, "centre_eV": -4.2, "lower_mark_eV": -6.1, "upper_mark_eV": -1.7}, "Ge 4s": {"electrons_per_atom": 1.3, "centre_eV": -9.21, "lower_mark_eV": -14.9, "upper_mark_eV": -4.6}, "Ge 4p": {"electrons_per_atom": 2.2, "centre_eV": null, "lower_mark_eV": null, "upper_mark_eV": -1.8}, "S 3p": {"electrons_per_atom": 4.4, "centre_eV": -3.0, "lower_mark_eV": -6.4, "upper_mark_eV": -0.6}}, "shares_within_0.3_eV_of_the_valence_band_top_percent": {"S 3p": 92, "Pt 5d": 5, "Ge 4p": 1, "the rest": 2}, "shares_within_0.3_eV_of_the_conduction_band_bottom_percent": {"S 3p": 56, "Pt 5d": 27, "Ge 4s": 6, "Ge 4p": 2, "the rest": 9}, "shares_of_the_highest_filled_state_percent": {"S 3p": 97, "Pt 5d": 1, "the rest": 1}, "shares_of_the_lowest_empty_state_percent": {"S 3p": 52, "Pt 5d": 33, "Ge 4p": 3, "Ge 4s": 2, "the rest": 11}}, "ground_state": {"method": "r²SCAN+rVV10", "program": "our DFT code", "energy_above_hull_meV_per_atom": 13, "magnetic_order": "none"}, "notes_on_the_results": {"notes": ["Part of Ge 4p lies far down, among the s bands, which pull its lower mark down to −13.6 eV, and can pull its centre too, which comes out at −6.55 eV, so neither is given as a value.", "The remaining notes are on the crystal's structure and ground state.", "The crystal's relaxation moved far from the starting structure."]}, "run_times": {"this_property": ["Our DFT code, r²SCAN+rVV10 single point with density of states (6 atoms, 175 k-points, 1,600-point k-mesh for the density of states): 12 s on 16 vCPUs (AMD EPYC)."]}}